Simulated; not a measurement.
{"formula": "CoFe2O4", "space_group": "Imma", "property": "relaxed structure and ground state", "method": {"name": "rev-vdW-DF2", "program": "VASP 6.6.1", "in_general": "The crystal is relaxed with density functional theory in VASP, a plane-wave PAW code, using rev-vdW-DF2, a nonlocal van der Waals functional, with spin. DFT starts from a learned potential's guess (PET-MAD or PET-OMat) where that lies near the starting structure, and from the starting structure too where the guess goes far. A few collinear magnetic orders are tried wherever a moment survives, and the relaxation keeps the starting symmetry unless such an order lowers it. All this is at 0 K, for perfectly ordered crystals, without zero-point energy, spin–orbit coupling or a Hubbard U. VASP gives the energies, forces and stresses, and our own optimiser moves the atoms and the cell, with the stress corrected for the finite cutoff.", "caveats": ["This functional's exchange is a GGA's, which makes a magnetic insulator's gap far too narrow, or closes it. In our test rev-vdW-DF2 gave NiCl₂ 1.0 eV, where HSE06 gave 4.2.", "The ground state's runs didn't search the filling of the open d or f shell, so a state of lower energy, perhaps with a gap, may have been missed.", "The real crystal is a cubic spinel that is mostly inverse, with Co and Fe mixed on the octahedral sites. This is an ordered model of the wholly inverse one, in Imma, whose a and b axes lie at 45° to the cube's."]}, "notes": ["This functional's exchange is a GGA's, which makes a magnetic insulator's gap far too narrow, or closes it. In our test rev-vdW-DF2 gave NiCl₂ 1.0 eV, where HSE06 gave 4.2."], "values": {"volume_Å3_per_atom": 10.16, "density_g_per_cm3": 5.48, "formation_energy_eV_per_atom": -1.291, "band_gap_eV": 0.0, "magnetic_order": "ferrimagnetic", "net_spin_moment_μB_per_formula_unit": 3.0, "largest_atomic_spin_moment_μB": 3.44}, "structure": {"cell": {"a": 5.9, "b": 5.807, "c": 8.307}, "sites": [["Co", "4a", 0, 0, 0], ["Fe", "4c", 0.25, 0.25, 0.25], ["Fe", "4e", 0, 0.25, 0.6223], ["O", "8h", 0, 0.0105, 0.2477], ["O", "8i", 0.2409, 0.25, 0.0049]], "relaxed_in": "rev-vdW-DF2", "starting_structure": "a guess, made by putting its elements into the structure of NiFe2O4 from the Materials Project", "before_relaxation": {"space_group": "Imma", "cell": {"a": 5.936, "b": 5.939, "c": 8.341}, "sites": [["Co", "4a", 0, 0, 0], ["Fe", "4c", 0.25, 0.25, 0.25], ["Fe", "4e", 0, 0.25, 0.6225], ["O", "8h", 0, 0.0135, 0.2477], ["O", "8i", 0.2404, 0.25, 0.0084]]}}, "notes_on_the_results": {"notes": ["Relaxed CoFe₂O₄: space group Imma, 14 atoms in the primitive cell, 10.16 Å³ per atom, 5.48 g/cm³", "Neighbours: Co has 6 O (4 at 2.03 and 2 at 2.06 Å) [CoO₆ octahedron]. Fe1 has 6 O (4 at 2.03 and 2 at 2.04 Å) [FeO₆ octahedron, angles 87 to 93°]. Fe2 has 4 O at 1.86 Å [FeO₄ tetrahedron]. O1 has 3 Fe (1 at 1.86 and 2 at 2.03 Å) and 1 Co at 2.06 Å. O2 has 2 Fe at 1.86 and 2.04 Å and 2 Co at 2.03 Å. The shortest Co–Co distance is 2.90 Å, Co–Fe 2.93 Å and Fe–Fe 2.95 Å.", "Formation energy: −1.291 eV per atom, from ferromagnetic hcp Co (space group P6_3/mmc), ferromagnetic bcc Fe (space group Im-3m) and O₂ molecules.", "Magnetism: undecided, since the lowest states are too close to rank with confidence. One has a net moment of 0.3 μB per formula unit, and the results here are for another, which is ferrimagnetic, with a net moment of 3.00 μB per formula unit (μ₀M = 0.491 T). Spins are parallel out to 2.95 Å, and opposed in all of the Fe1–Fe2 pairs at 3.43 Å and in all of the Co–Fe2 pairs at 3.44 Å. The moments within atomic spheres, whose radii are about 0.4 of each atom's shortest bond and so grow with it, are Co 2.34, Fe1 3.44, Fe2 −3.08, O1 0.09, O2 0.09 μB.", "This is the lowest state found from 34 collinear starts. On one structure close to the final one, rougher runs with fewer k-points give the states these energies in meV per Co or Fe atom, by the share of pairs that are opposed: this order (none of Co–Co at 2.90 Å, none of Co–Fe1 at 2.93 Å and all of Fe1–Fe2 at 3.43 Å), −248; all of Co–Co at 2.90 Å, half of Co–Fe1 at 2.93 Å and half of Fe1–Fe2 at 3.43 Å (1.9 μB on Co), −24; Co opposed to Fe (none of Co–Co at 2.90 Å, all of Co–Fe1 at 2.93 Å and none of Fe1–Fe2 at 3.43 Å) (1.3 to 3.1 μB on Fe), 0. With each relaxed and with the full k-points, this state lies 46 meV per Co or Fe atom below parallel spins. The list leaves out further states, from −179 up.", "In the relaxed state with parallel spins, an ion's moment is under half of its size here, so that difference isn't a coupling of the spins, and isn't counted as one.", "Band gap (rev-vdW-DF2): none, so it is a metal. The density of states at the Fermi level, averaged over about 0.1 eV, is 0.40 per eV per atom. Its spin polarisation is 93%, in favour of the minority spin. It is on the verge of being a half-metal, and isn't counted as one: the majority spin has a gap of 0.63 eV, with the Fermi level within 0.05 eV of its lower edge."]}, "run_times": {"this_calculation": ["The learned potential PET-OMat, first guess at the structure, which DFT may not use (14 atoms): 10 s on 4 vCPUs (Intel Xeon).", "VASP, rev-vdW-DF2 single point, 36 runs (14 atoms): from 73 s (5×5×5 k-mesh, light settings) to 59 min (5×5×5 k-mesh, spin-polarised, light settings) on 16 vCPUs, summing to 8.8 h.", "VASP, rev-vdW-DF2 single point, 8 runs (28 atoms, 64 k-points, spin-polarised, light settings): 5.7 to 39 min each on 32 vCPUs, summing to 1.7 h.", "The learned potential PET-OMat, finite-difference Hessian to precondition DFT's relaxation, 10 runs: from 9 s to 13 s (both of those: 14 atoms) on 4 vCPUs, summing to 1.8 min.", "VASP, rev-vdW-DF2 relaxation, 8 runs (14 atoms, spin-polarised): from 26 min (5×5×5 k-mesh, 7 steps) to 2.2 h (5×5×5 k-mesh, 8 steps) on 16 vCPUs, summing to 8.5 h.", "VASP, rev-vdW-DF2 relaxation, 2 runs (28 atoms, 90 k-points, spin-polarised, 9 steps): 57 to 77 min each on 32 vCPUs (Intel Xeon).", "VASP, rev-vdW-DF2 single point with band energies (14 atoms, 7×7×7 k-mesh, bands at 157 k-points, spin-polarised): 16 min on 16 vCPUs (Intel Xeon).", "Together these used 408 vCPU-hours."]}}